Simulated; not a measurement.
{"reaction": "TiCl4 + NH3 → TiCl3(NH2) + HCl", "what": "Exchange of Cl in titanium tetrachloride with NH3, in the gas", "ligands": {"NH2": "amido"}, "about": "Each species is calculated as one uncharged molecule in vacuum, in its lowest form found, whatever its form in a real solid, liquid or vapour. Molecules are chosen to fill series, and some have never been made.", "series": ["Exchange of Cl in MCl4 with NH3, in the gas", "Exchange of X in TiX4 with NH3, in the gas", "Exchange of Cl in TiCl4 with a co-reactant, in the gas"], "method": {"program": "The DFT code, in Gaussian basis sets, with all electrons and scalar relativity (X2C).", "structures": "Shapes, conformers and spins were searched with the learned potential OrbMol-v2. The lowest few of each spin were then relaxed in PBE0-D3(BJ), which also gave the harmonic vibrations. That used x2c-TZVPPall on C and H, and the energies' basis on other atoms.", "energies": "Single points on those structures, each with a search for lower electronic states, in x2c-TZVPPall (quadruple zeta from K on) with added diffuse functions, and with no counterpoise correction. Open shells are unrestricted, and so is a singlet where that lowers it. Each species has the spin that is lowest in ωB97M-V, which is the main method. ωB97M(2) is a double hybrid.", "CCSD(T)": "On restricted Hartree–Fock orbitals, in x2c-TZVPPall, plus MP2's change on going to x2c-QZVPPall with added diffuse functions. Hf to Hg instead have cc-pwCVTZ-PP and cc-pwCVQZ-PP, with core potentials. The valence is correlated, with any shells just under it, and the rest is frozen. It isn't extrapolated to a complete basis.", "thermal_terms": "An ideal gas at 1 bar, of rigid rotors with PBE0-D3(BJ)'s unscaled harmonic vibrations. The entropy of modes under about 100 cm⁻¹ is damped by Grimme's formula. Only one conformer counts, so entropies and free energies of floppy molecules are rough. All the methods share these terms, and the spin–orbit shift.", "charges_and_bond_orders": "Intrinsic charges and spin populations come from the DFT code's own form of intrinsic atomic orbitals, and bond orders are Wiberg–Mayer indices in similar orbitals.", "spin_orbit_coupling": "Only degenerate radicals' first-order lowering is counted, from their PBE0 orbitals, or for a free atom from the DFT code's built-in PBE atom."}, "check_against_measurements": "This reaction counts as unchecked, as the check had too few cases like it. On 30 measured exchange enthalpies (nearly all the mean, per ligand, of replacing all of a centre's halides, methyls or hydrides with HF or water), ωB97M-V is off by a mean of 5 kJ/mol (11%), and passes the marks that were set beforehand.", "check_of_the_search": "Of 139 random reactions that were searched again, with 2.5 times the effort and other random starts, 0 of 263 species and 2 of 32 saddles came out over 4 kJ/mol lower. The largest fall in a barrier was 41 kJ/mol (13%). The reaction enthalpies moved by a mean of 0.1 kJ/mol (0.04%). That leaves out 1 whose repeat hadn't ended.", "products_less_reactants": {"enthalpy_at_298_K_kJ_per_mol": {"ωB97M-V": 55.8, "PBE0-D3(BJ)": 61.8, "r²SCAN-D4": 66.1, "ωB97M(2)": 63.1, "CCSD(T)": 57.1}, "agreement": "The 5 values agree on its sign. They span 10 kJ/mol, or 18% of ωB97M-V's.", "its_parts_kJ_per_mol": {"ωB97M-V electronic energy": 67.0, "spin–orbit shift": 0.0, "PBE0-D3(BJ) zero-point energy": -12.7, "heating to 298 K": 1.5}, "PBE0-D3(BJ)_entropy_at_298_K_J_per_mol_K": 22, "ωB97M-V_Gibbs_energy_at_1_bar_kJ_per_mol": {"298 K": 49, "500 K": 45, "700 K": 39}, "D3(BJ)_dispersion's_part_of_PBE0's_value_kJ_per_mol": 0.4}, "barrier": {"path": "One step, in the reactant's spin, in which one molecule of the co-reactant binds to the centre, and passes a hydrogen to the leaving ligand's donor atom. No other mechanism was searched, and one may be faster. Any complex of the two reactants isn't calculated here. Where a Lewis acid meets a base such as NH3 or H2O, the barrier from their complex can be higher by 100 kJ/mol or more.", "search": "It's the lowest found in 16 tries with the learned potential OrbMol-v2, refined in PBE0-D3(BJ). It was followed downhill to both sides in PBE0-D3(BJ) too.", "check_against_measurements": "This kind of step is unchecked, as the check had no such case. A check on 9 measured activation energies (of β-hydride elimination from alkyls of B, Al and Ga, and of the decay of SiH4, Si2H6 and GeH4) missed its marks, as only 5 gave a saddle in PBE0. With ωB97M-V added for such saddles, 9 of the same cases give one, and ωB97M-V is off by a mean of 10 kJ/mol (6.3%), and most on Si2H6, whose saddle lies under its products. Its changes between like molecules are 83% off, and too few are clear for a verdict.", "from_the_separate_reactants_to_the_saddle_without_tunnelling": {"enthalpy_at_298_K_kJ_per_mol": {"ωB97M-V": 80.0, "PBE0-D3(BJ)": 69.1, "r²SCAN-D4": 68.3, "ωB97M(2)": 87.2, "CCSD(T)": 82.2}, "agreement": "The 5 values agree on its sign. They span 19 kJ/mol, or 24% of ωB97M-V's.", "its_parts_kJ_per_mol": {"ωB97M-V electronic energy": 93.1, "spin–orbit shift": 0.0, "PBE0-D3(BJ) zero-point energy": -9.4, "heating to 298 K": -3.8}, "PBE0-D3(BJ)_entropy_at_298_K_J_per_mol_K": -130, "ωB97M-V_Gibbs_energy_at_1_bar_kJ_per_mol": {"298 K": 119, "500 K": 146, "700 K": 173}, "D3(BJ)_dispersion's_part_of_PBE0's_value_kJ_per_mol": -10.4}, "saddle_in_PBE0-D3(BJ)": {"imaginary_wavenumber_cm⁻¹": 598, "breaking": [{"bond": "N–H", "length_Å": 1.391, "order": 0.35}, {"bond": "Ti–Cl", "length_Å": 3.113, "order": 0.14}], "forming": [{"bond": "Cl–H", "length_Å": 1.465, "order": 0.56}, {"bond": "Ti–N", "length_Å": 1.953, "order": 0.8}], "moving_hydrogen's_intrinsic_charge_e": 0.24, "centre's_intrinsic_charge_e": 1.27, "atoms_Å": "Ti 0.000 0.000 0.000; Cl 0.993 -1.914 -0.178; Cl 1.546 1.320 0.771; Cl -1.612 0.198 1.430; Cl -2.184 -1.361 -1.750; N -0.405 0.816 -1.728; H -1.353 -0.174 -1.962; H -0.843 1.731 -1.730; H 0.313 0.793 -2.444"}}, "rates": {"method": "Transition-state theory for this one path, with no tunnelling or recrossing, for a free precursor molecule in 100 Pa of the co-reactant. It's capped where the step or its reverse would outrun the collisions of hard spheres 5 Å across. Where the two bind by over about 90 kJ/mol, most of the precursor can be held as their complex, and reacts more slowly than this. It's the forward rate alone, in the high-pressure limit, so a small molecule at a reactor's pressure can be far slower, and a surface far faster. The rates aren't checked against measurements, and an error of 10 kJ/mol changes one 8-fold at 300 °C. The methods share their entropies, whose error can be tenfold too, and isn't in the spread.", "200 °C": {"log10_of_the_rate_per_s": {"ωB97M-V": -5.7, "PBE0-D3(BJ)": -4.5, "r²SCAN-D4": -4.4, "ωB97M(2)": -6.5, "CCSD(T)": -6.0}, "spread_across_methods_in_powers_of_ten": 2.1, "in_ωB97M-V": {"set_by": "the saddle", "ΔH_kJ_per_mol": 81, "log10_of_the_prefactor_of_exp(−ΔH/RT)_per_s": 3.2}}, "300 °C": {"log10_of_the_rate_per_s": {"ωB97M-V": -4.1, "PBE0-D3(BJ)": -3.1, "r²SCAN-D4": -3.1, "ωB97M(2)": -4.8, "CCSD(T)": -4.3}, "spread_across_methods_in_powers_of_ten": 1.7, "in_ωB97M-V": {"set_by": "the saddle", "ΔH_kJ_per_mol": 82, "log10_of_the_prefactor_of_exp(−ΔH/RT)_per_s": 3.4}}, "400 °C": {"log10_of_the_rate_per_s": {"ωB97M-V": -3.0, "PBE0-D3(BJ)": -2.1, "r²SCAN-D4": -2.1, "ωB97M(2)": -3.5, "CCSD(T)": -3.2}, "spread_across_methods_in_powers_of_ten": 1.5, "in_ωB97M-V": {"set_by": "the saddle", "ΔH_kJ_per_mol": 83, "log10_of_the_prefactor_of_exp(−ΔH/RT)_per_s": 3.5}}}, "species": [{"species": "TiCl4", "name": "titanium tetrachloride", "formula": "Cl4Ti", "spin": "singlet", "starts_relaxed": {"by the learned potential": 16, "by DFT, until clearly higher": 3}, "in_PBE0-D3(BJ)": {"bonds_to_the_centre": [{"ligand": "Cl", "count": 4, "distances_Å": {"Ti–Cl": 2.163}, "bond_order": 1.08, "relaxed_force_constant_N_per_m": 269, "ligand's_intrinsic_charge_e": -0.29}], "angles_degrees": {"Cl–Ti–Cl": [109]}, "centre's_charge_e": {"intrinsic": 1.18, "Bader": 2.06}, "dipole_moment_D": 0.0, "highest_filled_level_eV": -9.63, "orbital_gap_eV": 5.93, "zero_point_energy_kJ_per_mol": 15.2, "entropy_at_298_K_J_per_mol_K": 351, "strongest_harmonic_infrared_bands_[cm⁻¹,km/mol]": [[509, 438]], "atoms_Å": "Ti 0.000 0.000 0.000; Cl 1.561 -1.172 -0.932; Cl 0.659 2.050 0.199; Cl -0.437 -0.809 1.957; Cl -1.782 -0.070 -1.223"}}, {"species": "NH3", "name": "ammonia", "formula": "H3N", "smiles": "N", "spin": "singlet"}, {"species": "TiCl3(NH2)", "name": "amidotrichlorotitanium", "formula": "H2Cl3NTi", "spin": "singlet", "starts_relaxed": {"by the learned potential": 24, "by DFT, until clearly higher": 3}, "in_PBE0-D3(BJ)": {"bonds_to_the_centre": [{"ligand": "Cl", "count": 2, "distances_Å": {"Ti–Cl": 2.182}, "bond_order": 1.03, "relaxed_force_constant_N_per_m": 231, "ligand's_intrinsic_charge_e": -0.34}, {"ligand": "Cl", "count": 1, "distances_Å": {"Ti–Cl": 2.193}, "bond_order": 0.97, "relaxed_force_constant_N_per_m": 244, "ligand's_intrinsic_charge_e": -0.36}, {"ligand": "NH2", "count": 1, "distances_Å": {"Ti–N": 1.839}, "bond_order": 1.21, "relaxed_force_constant_N_per_m": 388, "ligand's_intrinsic_charge_e": -0.2}], "angles_degrees": {"Cl–Ti–Cl": [109, 110, 114], "Cl–Ti–N": [107, 109]}, "centre's_charge_e": {"intrinsic": 1.26, "Bader": 2.1}, "dipole_moment_D": 2.93, "highest_filled_level_eV": -8.51, "orbital_gap_eV": 5.37, "zero_point_energy_kJ_per_mol": 75.2, "entropy_at_298_K_J_per_mol_K": 378, "strongest_harmonic_infrared_bands_[cm⁻¹,km/mol]": [[428, 75], [493, 235], [554, 127], [750, 130], [3556, 120]], "atoms_Å": "Ti 0.000 0.000 0.000; Cl -2.006 0.837 0.186; Cl 1.256 0.304 1.759; Cl 0.991 0.850 -1.761; N -0.191 -1.815 -0.224; H -0.991 -2.255 -0.658; H 0.512 -2.497 0.027"}}, {"species": "HCl", "name": "hydrogen chloride", "formula": "HCl", "smiles": "Cl", "spin": "singlet"}], "run_times": ["search over shapes, conformers and spins, with the learned potential OrbMol-v2, 4 runs (2 to 7 atoms): 9 to 24 s each on 4 vCPUs (AMD EPYC, Intel Xeon).", "PBE0-D3(BJ) relaxations and vibrations, in the DFT code, 4 runs (2 to 7 atoms): 4 to 201 s each on 4 vCPUs (AMD EPYC).", "single points in four functionals, with PBE0's charges and bond orders, in the DFT code, 5 runs (2 to 9 atoms): 8 to 81 s each on 4 vCPUs (AMD EPYC).", "CCSD(T) in a triple-zeta basis, and MP2 in a quadruple-zeta one, in the DFT code, 2 runs (5 to 7 atoms): 25 to 32 s each on 8 vCPUs (AMD EPYC).", "CCSD(T) in a triple-zeta basis, and MP2 in a quadruple-zeta one, in the DFT code, 2 runs (2 to 4 atoms): 3 s each on 4 vCPUs (AMD EPYC).", "search for the saddle point, with the learned potential OrbMol-v2 (9 atoms): 91 s on 4 vCPUs (AMD EPYC).", "PBE0-D3(BJ) saddle search and vibrations, in the DFT code (9 atoms): 364 s on 4 vCPUs (AMD EPYC).", "CCSD(T) in a triple-zeta basis, and MP2 in a quadruple-zeta one, in the DFT code (9 atoms): 50 s on 16 vCPUs (AMD EPYC)."]}